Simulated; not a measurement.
{"formula": "TlMgVCl6", "space_group": "C2/c", "property": "magnetic ground state among collinear orders", "method": {"name": "r²SCAN+U+rVV10 (U = 1 eV on V)", "program": "dft", "known_error": "On oxides and halides with a U in our tests, it told rightly whether a magnet has a net moment or is an antiferromagnet in 158 of 184, missed measured ordered moments by 0.3 μB on average, and gave an order to 10 of 11 that really have none. Its competing phases and elements may have used any of our builds. Put on one zero, their energies agreed within 0.13 meV per atom in nine of ten, but about one magnetic run in fifty ended in another state."}, "notes": ["The moments are spins alone, and a site's is that within a sphere whose radius is about 0.4 of its atom's shortest bond.", "The values with spin–orbit coupling rest on a further run, with no atom moved and the spins started along c. All the others leave it out.", "In our tests on five chlorides and bromides, the gap in r²SCAN with a U was up to 1.5 eV too narrow.", "With a U, an order of the d orbitals can distort a crystal far more than it really does."], "caution": "Some of these results are doubtful; see the notes after them.", "structure": {"cell": {"a": 6.36, "b": 10.989, "c": 13.83, "beta": 90.59}, "sites": [["Tl", "4a", 0, 0, 0], ["Mg", "4e", 0, 0.3331, 0.25], ["V", "4e", 0, 0.668, 0.25], ["Cl", "8f", 0.1233, 0.4946, 0.8519], ["Cl", "8f", 0.1786, 0.1896, 0.8509], ["Cl", "8f", 0.1938, 0.182, 0.3501]], "relaxed_in": "r²SCAN+U+rVV10 (U = 1 eV on V)", "starting_structure": "a calculated one from the Alexandria database"}, "values": {"magnetic_order": "ferromagnetic", "kind_of_order_is_decided_in_this_method": false, "net_moment_μB_per_formula_unit": 2.0, "magnetisation_T": 0.096, "site_moments_μB": {"V": 1.75}, "with_spin_orbit": {"sizes_of_spin_moments_μB": {"V": 1.75}, "net_spin_moment_μB_per_formula_unit": 2.0}, "without_it_on_the_same_k_points": {"sizes_of_spin_moments_μB": {"V": 1.75}, "net_spin_moment_μB_per_formula_unit": 2.0}}, "ground_state": {"method": "r²SCAN+U+rVV10", "program": "dft", "energy_above_hull_meV_per_atom": 27}, "notes_on_the_results": {"notes": ["The lowest orders that were compared lie within 1 meV per magnetic atom of each other, so in this method the crystal would order only below about 10 K, if at all, unless other pairs of spins couple more strongly.", "The crystal's relaxation began in space group P-31c with 18 atoms in the primitive cell, and didn't keep that symmetry.", "The magnetic order is undecided, since the lowest states are too close to rank with confidence. One of them has opposed spins and no net moment, and the values are for another.", "This is the lowest state found from ten collinear starts. The gap depends on the order: in r²SCAN+U+rVV10 and on the same k-points, another state, with opposed spins and no net moment, has a gap that is 0.16 eV wider.", "The electrons with a U may settle in several states, and this is the lowest that a search found in this cell. The orbitals with a U have less symmetry than the starting structure, and the atoms were free to follow. A run that starts from free atoms' orbitals, with high parallel spins, ends instead in a metal. That lies 41 meV per atom above the lowest state that a search of the orbitals finds, with both on a starting guess that a learned potential had relaxed and DFT hadn't."]}}